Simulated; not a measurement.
{"formula": "MgHgSn2P4", "space_group": "I-4", "property": "Seebeck coefficient against doping and temperature", "of": {"carriers": "holes"}, "method": {"name": "Boltzmann equation at a constant relaxation time, on HSE06's bands with spin–orbit coupling, as our own script fitted them to its levels and r²SCAN's", "program": "The DFT code and BoltzTraP2 26.3.1", "known_error": "In our tests on 16 doped crystals with gaps under 1 eV in r²SCAN, it missed 66 measured coefficients by 20 μV/K in the median, and nine in ten by under 70."}, "notes": ["BoltzTraP2 interpolated the bands from 305 k-points that symmetry leaves distinct, and misses further points near the edges by about 1 meV.", "Each mass is that of one parabolic band with as many holes and the same conductivity or Seebeck coefficient.", "The values without an axis are for grains of all orientations side by side.", "While one sign of carrier conducts, the coefficient depends on how the relaxation time changes with energy, and not on its length. The second set of values has scattering in proportion to the density of states, which in doped crystals missed measurements by more, nearly always falling short, and sometimes had the wrong sign.", "Doping only moves the Fermi level in the static crystal's bands, which is crude at 10²¹ per cm³. Phonon drag and polarons are left out, and whether the crystal can be so doped or so heated isn't calculated.", "The remaining notes are on the crystal's structure and ground state.", "Without spin–orbit coupling, a narrow gap in r²SCAN+rVV10 of a compound of Sb, Te, Hg or Tl can be too wide as well as too narrow."], "caution": "Some of these results are doubtful; see the notes after them.", "values": {"net_doping_per_cm3": [1e+18, 1e+19, 1e+20, 1e+21], "seebeck_coefficient_microvolt_per_K": {"300 K": [517, 324, 155, 52], "600 K": [634, 436, 248, 97], "900 K": [696, 498, 304, 132]}, "seebeck_coefficient_with_scattering_by_density_of_states_microvolt_per_K": {"300 K": [408, 226, 91, 29], "600 K": [543, 347, 171, 54], "900 K": [601, 416, 228, 78]}, "seebeck_coefficient_by_axis_microvolt_per_K": {"a": {"300 K": [518, 324, 154, 53], "600 K": [634, 437, 248, 98], "900 K": [697, 499, 305, 133]}, "c": {"300 K": [515, 323, 156, 51], "600 K": [633, 436, 247, 96], "900 K": [695, 497, 303, 131]}}, "conductivity_over_relaxation_time_1e18_per_ohm_m_s": {"300 K": [0.047, 0.47, 4.6, 44], "600 K": [0.046, 0.45, 4.5, 43], "900 K": [0.044, 0.44, 4.3, 41]}, "conductivity_over_relaxation_time_by_axis_1e18_per_ohm_m_s": {"a": {"300 K": [0.047, 0.47, 4.6, 44], "600 K": [0.045, 0.45, 4.5, 43], "900 K": [0.044, 0.44, 4.3, 41]}, "c": {"300 K": [0.048, 0.48, 4.7, 44], "600 K": [0.046, 0.46, 4.6, 43], "900 K": [0.044, 0.44, 4.4, 41]}}, "undoped_seebeck_coefficient_microvolt_per_K": {"900 K": -452}, "undoped_seebeck_coefficient_with_scattering_by_density_of_states_microvolt_per_K": {"900 K": -722}, "undoped_seebeck_coefficient_by_axis_microvolt_per_K": {"a": {"900 K": -471}, "c": {"900 K": -409}}, "undoped_conductivity_over_relaxation_time_1e18_per_ohm_m_s": {"900 K": 0.0014}, "undoped_conductivity_over_relaxation_time_by_axis_1e18_per_ohm_m_s": {"a": {"900 K": 0.0015}, "c": {"900 K": 0.0013}}, "undoped_carriers_of_each_sign_per_cm3": {"900 K": 6000000000000000.0}, "fermi_level_below_the_valence_band_top_eV": {"300 K": [-0.08, -0.01, 0.07, 0.25], "600 K": [-0.23, -0.1, 0.03, 0.24], "900 K": [-0.4, -0.22, -0.04, 0.22]}, "conductivity_mass_in_electron_masses": {"300 K": [0.6, 0.6, 0.61, 0.64], "600 K": [0.62, 0.62, 0.62, 0.66], "900 K": [0.64, 0.64, 0.65, 0.69]}, "seebeck_mass_in_electron_masses": {"300 K": [1.2, 1.2, 1.4, 1.8], "600 K": [1.5, 1.5, 1.5, 1.7], "900 K": [1.6, 1.6, 1.6, 1.7]}, "highest_power_factor_over_relaxation_time_1e10_W_per_m_K2_s": {"300 K": 13, "600 K": 42, "900 K": 72}, "doping_at_that_power_factor_per_cm3": {"300 K": 5e+20, "600 K": 7e+20, "900 K": 9e+20}, "seebeck_coefficient_at_that_power_factor_microvolt_per_K": {"300 K": 79, "600 K": 121, "900 K": 142}, "with_a_coefficient_of_at_least_100_microvolt_per_K": {"highest_power_factor_over_relaxation_time_1e10_W_per_m_K2_s": {"300 K": 13}, "doping_at_that_power_factor_per_cm3": {"300 K": 3e+20}, "seebeck_coefficient_at_that_power_factor_microvolt_per_K": {"300 K": 101}}, "gap_of_these_bands_eV": 1.33}, "structure": {"cell": {"a": 5.889, "c": 11.505}, "sites": [["Mg", "2a", 0, 0, 0], ["Hg", "2c", 0, 0.5, 0.25], ["Sn", "2b", 0, 0, 0.5], ["Sn", "2d", 0, 0.5, 0.75], ["P", "8g", 0.2457, 0.2527, 0.6237]], "relaxed_in": "r²SCAN+rVV10", "starting_structure": "a calculated one from the Open Quantum Materials Database"}, "ground_state": {"method": "r²SCAN+rVV10", "program": "dft", "energy_above_hull_meV_per_atom": 43, "magnetic_order": "none"}, "notes_on_the_results": {"notes": ["The bands are r²SCAN's, corrected by a fit to HSE06's own levels at 45 k-points. Near the edges the fit misses a point that is left out of it by about 3 meV, on average.", "The bands have a gap of 1.33 eV, against a gap of 0.98 eV in r²SCAN with spin–orbit coupling.", "Within 0.3 eV of their top, the valence bands have maxima at Γ (one valley), at Γ (one valley, 0.03 eV lower) and at Γ (one valley, 0.15 eV lower).", "At 900 K and light doping, the undoped crystal's own electrons and holes shrink the second set's values, which then hang on the gap.", "The undoped values hang on the gap, and the coefficient above all on the assumption that electrons and holes have the same relaxation time. At 900 K they hold only for a perfect crystal, since a real one's defects can outnumber so few carriers. At 300 and 600 K the gap is too wide for the sums to give them.", "The highest power factor is sought among the dopings of 10¹⁷ to 10²¹ per cm³ that give the coefficient the carriers' own sign, and leave the Fermi level within 0.5 eV of the gap. At 300 K its coefficient is under 100 μV/K in size, so the carriers' own conduction of heat would leave a poor thermoelectric."]}, "run_times": {"this_property": ["r²SCAN single point, 2 runs (8 atoms): 6 s (4×4×4 k-mesh) and 10 s (200 k-points) on 4 vCPUs (AMD EPYC).", "r²SCAN single point with band energies, 2 runs (8 atoms, 4×4×4 k-mesh): 6 s (bands at 18 k-points) and 11 s (bands at 62 k-points) on 4 vCPUs (AMD EPYC).", "r²SCAN+SOC single point with band energies, 4 runs (8 atoms, 4×4×4 k-mesh): from 8 s (bands at 24 k-points) to 33 s (bands at 158 k-points) on 16 vCPUs (AMD EPYC), summing to 82 s.", "r²SCAN+SOC single point with band energies (8 atoms, 4×4×4 k-mesh, bands at 6 k-points): 17 s on 4 vCPUs (AMD EPYC).", "Gaussian-process model of a hybrid's correction to the bands, 3 runs: 2 s each on 4 vCPUs (AMD EPYC), summing to 6 s.", "HSE06+SOC single point with band energies, 2 runs (8 atoms, 3×3×3 k-mesh, light settings): 81 s (bands at 17 k-points) and 99 s (bands at 22 k-points) on 16 vCPUs (AMD EPYC).", "BoltzTraP2, band interpolation and Boltzmann transport (8 atoms, 14 bands, 305 irreducible k-points): 13 s on 4 vCPUs (AMD EPYC).", "BoltzTraP2, band interpolation and search for valleys (8 atoms, 14 bands, 305 irreducible k-points): 10 s on 4 vCPUs (AMD EPYC).", "Together these used 75 vCPU-minutes."]}}